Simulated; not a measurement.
{"formula": "La2Zn4Ga3Sn", "space_group": "P-4m2", "property": "Bader charges", "method": {"name": "r²SCAN, with Bader's analysis of the density", "program": "our DFT code", "known_error": "In our tests on over 100 crystals, our DFT code's and VASP's mean charges of an element differed by 0.01 e in the median, and by about 0.3 e at most, in perchlorates, where our DFT code's match a calculation with all the electrons."}, "notes": ["Sites are numbered by element in the order of the structure's list, and are given only where an element's atoms differ by 0.05 e or more.", "A Bader charge is not an oxidation state: in a salt it's usually smaller, and in an alloy it also counts how the atoms share the space.", "Our own script averages the atoms' charges, and gives any maximum of the density on a bond between two like atoms of a non-metal or metalloid to those atoms.", "Electrons between the atoms, as in an electride, count as an atom's unless the density has a maximum there.", "The values leave out spin–orbit coupling."], "structure": {"cell": {"a": 4.376, "c": 10.653}, "sites": [["La", "2g", 0, 0.5, 0.2386], ["Zn", "1a", 0, 0, 0], ["Zn", "1b", 0.5, 0.5, 0], ["Zn", "2g", 0, 0.5, 0.6455], ["Ga", "1c", 0.5, 0.5, 0.5], ["Ga", "2g", 0, 0.5, 0.8739], ["Sn", "1d", 0, 0, 0.5]], "relaxed_in": "r²SCAN", "starting_structure": "a calculated one from the Alexandria database"}, "values": {"mean_charges_e": {"La": 1.47, "Zn": -0.26, "Ga": -0.49, "Sn": -0.4}, "charges_of_unlike_sites_e": {"Zn1": -0.22, "Zn2": -0.23, "Zn3": -0.3, "Ga1": -0.34, "Ga2": -0.57}, "mean_basin_volumes_Å3": {"La": 23.4, "Zn": 17.5, "Ga": 20.5, "Sn": 25.4}}, "ground_state": {"method": "r²SCAN", "program": "our DFT code", "energy_above_hull_meV_per_atom": 21, "magnetic_order": "none"}, "run_times": {"this_property": ["Our DFT code, r²SCAN single point with Bader charges (10 atoms, 432 k-points): 40 s on 4 vCPUs (AMD EPYC)."]}}